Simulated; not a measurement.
{"title": "A matched pair for the selective deposition of HfO₂: Hf(NEtMe)₄, with no inhibitor, on TiC(100) and on SiO₂", "precursor": "Hf(NEtMe)₄ [tetrakis(ethylmethylamido)hafnium]", "series": ["Selective deposition: Hf(NEtMe)₄ [tetrakis(ethylmethylamido)hafnium], with no inhibitor, on two surfaces. The first is each member in turn, and the second is amorphous SiO₂ with 4.1 OH per nm²", "Selective deposition: each precursor, with no inhibitor, on two surfaces. The first is bare TiC(100), and the second is amorphous SiO₂ with 4.1 OH per nm²"], "method": "Plane-wave PAW DFT, on periodic slabs. Learned potentials quenched any glass and proposed the poses and paths, and r²SCAN+rVV10 refined the lowest, so it gives the structures, bond lengths and charges. The other functionals' energies are single points on those structures, with hybrids only where the slab has a gap. A lower pose or path may exist, and only a few sorts of first reaction were searched.", "known_errors": "Such calculations failed our test of whether they predict a measured selectivity. A kinetic rule, which we fixed beforehand, turned their energies into a call of growth on one surface, on the other, or with no selectivity. It was right for 22 of 50 published cases (44%), where always saying “no selectivity” is right for 25. Of the 25 selective cases it got 6 and had 3 backwards, and it called 9 of the other 25 selective. Where all the functionals agreed it was right for 19 of 38. On 24 further cases it got 11, as does that same guess. This tests the slabs, the energies and that rule together, and says nothing of any one energy's accuracy. The simpler comparisons of rates that are given here weren't tested themselves, and neither they nor the methods' agreement should be read as a forecast of whether or where a film grows. Each surface is one small, ideal patch, which is taken to stay as it is. A rate is that of the most reactive site that was found, however scarce, so a face with few such sites can seem as reactive as one with many. Steps, grain boundaries, dirt, later reactions, the precursor's decomposition in the gas and the growth of nuclei are left out, so a ratio of first steps' rates isn't a film's selectivity. This method's transition states missed our check against measurements: r²SCAN+rVV10 put 18 of 19, mostly of small molecules on silicon and metals, lower against the gas than experiments do, and was off by 0.38 eV on average (76% of their mean size, or 3.7 decades in a rate at 250 °C), and rev-vdW-DF2 by 0.30 eV (59%). A second check judged r²SCAN+rVV10's mean errors by pass marks that we fixed beforehand. Its measurements are mostly of small molecules, and its desorptions mostly of weakly bound ones, near 200 K. The 55 free-energy barriers to desorption from metals were 22% off, mostly too high, which passes, but is no better than guessing one value for all (rev-vdW-DF2 was 30% off, mostly too low, and misses). Without Au and Ag r²SCAN+rVV10's error is 32%, which would miss. The 31 on bare oxides and graphite were 18% off, which passes (rev-vdW-DF2 was 29% off, and misses). The 20 prefactors of desorption were 1.5 decades off, mostly too high, which only just passes, but is no better than guessing one value for all. The 16 free-energy barriers to a first reaction on metals were 26% off, mostly too low, which misses (rev-vdW-DF2 was 26% off, mostly too low, and misses). The 14 free-energy barriers to a layer's decomposition on metals were 51% off, mostly too high, which misses, and is no better than guessing one value for all (rev-vdW-DF2 was 50% off, and misses). The worst was four times too high, in a perfect layer that left its fragments no free site, and 3 more layers gave no value. The 10 chances that a precursor reacts at a collision were 4.2 decades off, too high in 8, which misses, and is no better than guessing one value for all (rev-vdW-DF2 was 4.0 decades off, too high in 8, and misses). About half of those references are our estimates from the dose that saturates a face, whereas the calculation is for its best site. The 12 chances that H₂ or CH₄ reacts at a collision with a metal were 1.6 decades off, too high in 12, which passes (rev-vdW-DF2 was 1.0 decades off, too high in 10, and passes). The 43 full layers' densities were 27% off, which misses. On metals the outcome was right for 42 of 43 molecules that react on heating, and 18 of 27 that leave whole, which misses. Another 5 of its slowest cases hadn't ended. No rate was checked for a precursor of Mo, Ru or Hf, on a native oxide, or for any precursor on a layer. The SiO₂ slab isn't in its lowest form. The values here count from the slab as it was prepared, unless they say otherwise.", "definitions": "Energies are electronic ones, in eV, with no zero-point term. A binding energy, a top and a reaction energy count from the surface and the molecule apart, and are negative where they lie lower. A reaction's top is its highest saddle, or what stands in for one, and its products may lie higher still. Its barrier is that top above the whole molecule's bound state, as it's given. No barrier was searched between that state and the gas or a path's start, so the desorption barrier is taken as the binding's size. A reaction's values are those of the site where its path was followed, and its product may lie lower at another. A table of the fastest reaction's rates takes each method's own fastest at each temperature. A star marks what is bound to the surface, and ·H a molecule or ligand that has taken up a hydrogen.", "rates": {"about": "Rates are by transition-state theory, from each named method's energies on r²SCAN+rVV10's structures, with a value for each temperature. The spread is the range of the methods' logarithms. rev-vdW-DF2 and optB88-vdW are close kin, so their agreement shows little. Gases are ideal, with their translation, rigid rotation, symmetry number and spin. Calculated vibrations are r²SCAN+rVV10's harmonic ones, of the whole molecule and of the surface's light atoms that it engages. A small imaginary one counts as real, and any under 50 cm⁻¹ is raised to that. Every site is taken to cover 0.2 nm², to match the calculated one, to ignore its neighbours and to trap each molecule that strikes it while it's empty. Desorption follows from that by detailed balance. “At once” marks a constant over kT/h, about 10¹³ s⁻¹, where this theory fails and no spread is given. A reaction's rate is how fast an unreacted site is converted for good, if that were its only reaction. A product can fall back until its by-product leaves, or until a further step uses it up, which is assumed to take a second. Only the time that a site spends unreacted is counted, so a rate can exceed that step's. A reaction with no barrier, whose product lies below the bound molecule, is taken straight from the gas, with no wait as that molecule, so its rate is an upper limit. The rate includes the wait for a molecule, so it can't exceed the collisions, and methods that all reach that limit may still differ on the barrier. Tunnelling, other conformers and a weakly bound molecule's free gliding are left out, so the spread isn't the whole error. These are single steps on an ideal face, and not rates of growth.", "celsius": [150, 250, 350], "pressures_Pa": {"precursor": 10}}, "surfaces": {"TiC(100)": {"is": "bare TiC(100)", "work_function_eV": {"r²SCAN+rVV10": 4.5}}, "SiO₂": {"is": "amorphous SiO₂ with 4.1 OH per nm²", "note": "This is one patch of 1.5 nm² of one glass, whose sites differ from each other and from other patches'. It has strained small rings, and hollows about 5 Å deep.", "slab's_band_edges_from_the_vacuum_eV": {"r²SCAN+rVV10": {"highest_filled": -8.15, "lowest_empty": -1.93}, "HSE06-D3(BJ)": {"highest_filled": -9.09, "lowest_empty": -1.75}}}}, "precursor_on_the_clean_surfaces": {"TiC(100)": {"cell": "1.21 nm², 104 atoms before the gas, 3×3 k-points and 510 eV", "doubts": ["Some of these results are doubtful; see the notes after them."], "whole_molecule": {"held_by": "1 bond between its Hf and the face's C and 3 bonds between its N and the face's Ti", "shortest_distances_Å": {"its Hf to the face's C": 2.44, "its N to the face's Ti": 2.37}, "its_most_stretched_bond": "Hf–N, by 8%", "bader_charge_of_the_bound_molecule_e": -0.14, "binding_energy_eV": {"r²SCAN+rVV10": -2.44, "rev-vdW-DF2": -2.11, "optB88-vdW": -2.39, "spread": "0.33 eV (14%)"}, "vibrations": "calculated", "desorption": {"log10_prefactor_per_second_at_250_C": 24.5, "log10_rate_constant_per_second": {"r²SCAN+rVV10": [-3.1, 2.2, 5.8], "rev-vdW-DF2": [0.8, 5.4, 8.4], "optB88-vdW": [-2.5, 2.7, 6.2], "spread": [3.9, 3.2, 2.6]}}}, "fastest_reaction_by_r²SCAN+rVV10_at_250_C": {"equation": "Hf(NEtMe)₄ → Hf(NEtMe)₃* + NEtMe*", "doubts": ["Some of these results are doubtful; see the notes after them."], "sort": "scission of its Hf–NEtMe bond", "lengths_at_its_top_Å": {"Hf–N, parting": 3.86}, "bader_charge_of_the_gas's_atoms_at_its_end_e": -0.08, "barrier_eV": {"r²SCAN+rVV10": 1.02, "rev-vdW-DF2": 0.92, "optB88-vdW": 0.91, "spread": "0.11 eV (11%)"}, "top_eV": {"r²SCAN+rVV10": -1.42, "rev-vdW-DF2": -1.19, "optB88-vdW": -1.48, "spread": "0.29 eV (20%)"}, "reaction_energy_eV": {"r²SCAN+rVV10": -2.08, "rev-vdW-DF2": -1.85, "optB88-vdW": -2.17, "spread": "0.32 eV (15%)"}, "vibrations": "calculated", "log10_prefactor_per_second_at_250_C": 13.9, "notes_on_the_results": {"doubts": ["By r²SCAN+rVV10 at 250 °C its product mostly falls back, so its rate rests on the assumed further step, and would be higher if that is quicker.", "One of its bonds parts where no saddle was located, so its saddle is that of another stage.", "On its path the molecule comes near its periodic image, so the values include that contact."]}}, "log10_rate_of_the_fastest_reaction_per_site_per_second": {"r²SCAN+rVV10": [-1.4, -0.6, -1.9], "rev-vdW-DF2": [-0.2, -1.0, -3.7], "optB88-vdW": [0.3, 0.7, -1.1], "spread": [1.7, 1.7, 2.6]}, "other_reactions": [{"equation": "Hf(NEtMe)₄ → C₁₂H₃₁HfN₄* + H*, by C–H scission", "doubts": ["Some of these results are doubtful; see the notes after them."], "r²SCAN+rVV10": {"top_eV": -1.27, "reaction_energy_eV": -2.11}, "notes_on_the_results": {"doubts": ["At 250 °C its product mostly falls back.", "On its path the molecule comes near its periodic image, so the values include that contact."]}}], "notes_on_the_results": {"doubts": ["The bound molecule comes within 2.7 Å of its periodic image, so its energy includes that contact."]}}, "SiO₂": {"cell": "1.45 nm², 101 atoms before the gas, 1×1 k-points and 540 eV", "whole_molecule": {"held_by": "1 bond between its N and the face's Si, 1 bond between its Hf and the face's O and 1 hydrogen bond between its N and the face's H", "shortest_distances_Å": {"its N to the face's Si": 1.88, "its Hf to the face's O": 2.26, "its N to the face's H": 1.71}, "its_most_stretched_bond": "Hf–N, by 10%", "bader_charge_of_the_bound_molecule_e": 0.15, "binding_energy_eV": {"r²SCAN+rVV10": -1.71, "rev-vdW-DF2": -1.52, "optB88-vdW": -1.96, "HSE06-D3(BJ)": -1.72, "ωB97M-V": -1.78, "spread": "0.44 eV (26%)"}, "vibrations": "calculated", "desorption": {"log10_prefactor_per_second_at_250_C": 22.7, "log10_rate_constant_per_second": {"r²SCAN+rVV10": [4.2, 7.7, 10.1], "rev-vdW-DF2": [6.4, 9.5, 11.6], "optB88-vdW": [1.2, 5.3, 8.1], "HSE06-D3(BJ)": [4.0, 7.6, 10.0], "ωB97M-V": [3.2, 7.0, 9.5], "spread": [5.2, 4.2, 3.5]}}}, "fastest_reaction_by_r²SCAN+rVV10_at_250_C": {"equation": "O–H* + Hf(NEtMe)₄ → O–Hf(NEtMe)₃* + HNEtMe, with further changes of bonds", "doubts": ["Some of these results are doubtful; see the notes after them."], "sort": "exchange of its NEtMe with the face's O–H", "reaction_energy_with_the_by_product_in_the_gas_eV": {"r²SCAN+rVV10": -2.05, "rev-vdW-DF2": -2.0, "optB88-vdW": -2.23, "HSE06-D3(BJ)": -2.17, "ωB97M-V": -2.01, "spread": "0.23 eV (11%)"}, "desorption_barrier_of_the_by_product_eV": {"r²SCAN+rVV10": 1.4, "rev-vdW-DF2": 1.27, "optB88-vdW": 1.49, "HSE06-D3(BJ)": 1.35, "ωB97M-V": 1.51, "spread": "0.24 eV (17%)"}, "vibrations": "calculated", "notes_on_the_results": {"doubts": ["No barrier was found on the path to its product, so its rate is an upper limit.", "Bonds other than its own changed too, and the energies include that."]}}, "log10_rate_of_the_fastest_reaction_per_site_per_second": {"r²SCAN+rVV10": [4.1, 4.1, 4.0], "rev-vdW-DF2": [4.1, 4.1, 4.0], "optB88-vdW": [4.1, 4.1, 4.0], "HSE06-D3(BJ)": [4.1, 4.1, 4.0], "ωB97M-V": [4.1, 4.1, 4.0], "spread": [0.0, 0.0, 0.0]}}}, "comparison": {"about": "These are calculated steps on ideal slabs, and no forecast of whether or where a film grows, even where the methods agree. A rule that we built on such steps called 22 of 50 published cases of selective deposition rightly (44%), where always saying “no selectivity” gets 25. What follows comes from the same states as the rates above. The precursor's uptake is how often an empty site gains it for at least a second. Where the bound molecule stays that long, every collision is assumed to count, less any that a calculated saddle before that state turns back. Otherwise it's the collisions times the chance of its likeliest reaction that leaves its central atom there. It has a range where a product can fall back or carry that atom off, or where the whole molecule, if it ignored its neighbours, would fill most sites but leaves within a second, as the further step that uses that state up takes a second or no time. Where r²SCAN+rVV10 has a by-product leave within that second, its calculated exit is the further step, and gives no range.", "log10_of_the_precursor's_uptake_on_TiC(100)_over_that_on_SiO₂": {"r²SCAN+rVV10": [0.0, "-2.8 to 0.0", "-5.9 to -0.1"], "rev-vdW-DF2": ["-1.1 to 0.0", "-5.1 to -0.3", "-7.7 to -1.6"], "optB88-vdW": [0.0, "-2.0 to 0.0", "-5.1 to -0.1"], "spread": [1.1, 3.1, 2.6]}, "at_250_C": "By r²SCAN+rVV10, on TiC(100) the precursor is taken up by reacting (Hf(NEtMe)₄ → Hf(NEtMe)₃* + NEtMe*), at about 10^1 s⁻¹, or at about 10^4 s⁻¹ if the whole molecule, which fills most sites but leaves within a second, is used up at once. On TiC(100) that uptake is an empty site's, but most sites hold the whole molecule, and so react at about 10^-1 s⁻¹. On TiC(100) part of that reaction's way has no calculated top, so the rate may be too high. On SiO₂ the precursor is taken up by reacting (O–H* + Hf(NEtMe)₄ → O–Hf(NEtMe)₃* + HNEtMe, with further changes of bonds), at about 10^4 s⁻¹. On SiO₂ DFT didn't search for a barrier on the way to that path's start, so the rate may be too high. Its calculated uptake is left undecided between the two by all 3 methods. It's over 1 s⁻¹ on both by r²SCAN+rVV10 and optB88-vdW."}, "run_times": {"about": "Measured hours of all the calculations that this pair draws on, most of which other records share. A card is a GPU.", "programs": ["dft", "dft", "PET-MAD-S 1.6.0", "dft-python", "simple-dftd3 1.7"], "r²SCAN+rVV10": {"core_hours": 1209.17}, "rev-vdW-DF2": {"core_hours": 38.95}, "optB88-vdW": {"core_hours": 39.46}, "HSE06-D3(BJ)": {"core_hours": 1.03, "card_hours": 0.02}, "ωB97M-V": {"core_hours": 5.09, "card_hours": 0.04}, "searches, and other runs": {"core_hours": 197.8, "card_hours": 0.05}}}